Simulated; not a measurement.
{"formula": "FeCo", "space_group": "C2/m", "property": "orbital make-up of the electronic states", "method": {"name": "r²SCAN, with Löwdin's projections of the states", "program": "our DFT code", "known_error": "In our tests on 61 crystals, our DFT code and VASP agreed within 0.05 eV on a centre and 1 point on a share nine times in ten, but another choice of orbitals often changes a share by 10 to 60% of itself, and typically moves a centre by 0.1 eV, or by 0.3 for an early metal's d and 0.7 for a metal's p."}, "notes": ["Our DFT code projects the states on free atoms' orbitals, made orthogonal by Löwdin's method, and our own script averages over energy, so counts and shares are approximate.", "A shell's centre is the mean energy of the middle 80% of its filled states, over all its element's atoms, and its marks are the means around their 10% and 90% points. Its count includes its share of the bonds, so a formally empty shell has one too.", "Energies are from the Fermi level, and states are counted down to −12 eV. A shell may have gaps between its marks, so its centre is a mean and needn't be a level. Weight in a distant band can pull a mark far out, and the centre too.", "Densities of states are of both spins, and are converged to about 5%, except beside narrow peaks and in dips. Those at the Fermi level are averaged over about 0.1 eV, so beside a steep edge they take in its tail.", "The rest of the states lies in shells that aren't named, such as most elements' outer s, or in no orbital, as between the atoms. Most metals' empty p shells aren't projected on, so their neighbours' counts and shares take in part of that weight.", "The remaining notes are on the crystal's structure and ground state.", "r²SCAN puts the magnetic metals Cr, Fe and Co too low in energy beside many of their compounds, so one that has been made can seem unstable, most of all where that element is among its competing phases.", "r²SCAN can give a metal moments that are too large, or that the real one lacks, and can choose the wrong order."], "structure": {"cell": {"a": 8.501, "b": 4.003, "c": 4.899, "beta": 125.07}, "sites": [["Fe", "2a", 0, 0, 0], ["Fe", "4i", 0.3373, 0, 0.1717], ["Co", "2c", 0, 0, 0.5], ["Co", "4i", 0.333, 0, 0.6674]], "relaxed_in": "r²SCAN", "starting_structure": "a calculated one from the Alexandria database"}, "values": {"filled_shells": {"Fe 3d": {"electrons_per_atom": 6.7, "centre_eV": -3.07, "lower_mark_eV": -5.2, "upper_mark_eV": -1.3}, "Co 3d": {"electrons_per_atom": 7.7, "centre_eV": -3.03, "lower_mark_eV": -5.1, "upper_mark_eV": -1.5}}, "states_at_the_fermi_level_per_eV_per_atom": 0.49, "mean_states_per_eV_per_atom_in_ranges_from_the_fermi_level": {"−1.5 to 0 eV": 0.62, "−0.3 to 0 eV": 0.45, "0 to 0.3 eV": 0.53, "0 to 1.5 eV": 0.94}, "shares_at_the_fermi_level_percent": {"Co 3d": 46, "Fe 3d": 35, "the rest": 19}, "states_at_the_fermi_level_per_eV_per_atom_of_its_element": {"Fe 3d": 0.34, "Co 3d": 0.45}}, "ground_state": {"method": "r²SCAN", "program": "our DFT code", "energy_above_hull_meV_per_atom": 71, "magnetic_order": "ferromagnetic"}, "notes_on_the_results": {"notes": ["Within 1.5 eV of the Fermi level the density of states, per eV and atom and averaged over about 0.1 eV, is highest (1.61) at the lower end of that range. Within 1.5 eV of the Fermi level it is lowest (0.36) at −0.60 eV.", "The remaining notes are on the crystal's structure and ground state.", "The crystal lies 71 meV per atom above another structure of this formula, a measured one (COD 9004229) in space group Pm-3m."]}, "run_times": {"this_property": ["Our DFT code, r²SCAN single point with density of states (6 atoms, 11×11×11 k-mesh, 21×21×21 k-mesh for the density of states, spin-polarised): 2.8 min on 16 vCPUs (Intel Xeon)."]}}